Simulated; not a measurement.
{"formula": "Y5ScP6", "space_group": "C2/m", "property": "orbital make-up of the electronic states", "method": {"name": "r²SCAN, with Löwdin's projections of the states", "program": "our DFT code", "known_error": "In our tests on 61 crystals, our DFT code and VASP agreed within 0.05 eV on a centre and 1 point on a share nine times in ten, but another choice of orbitals often changes a share by 10 to 60% of itself, and typically moves a centre by 0.1 eV, or by 0.3 for an early metal's d and 0.7 for a metal's p."}, "notes": ["Our DFT code projects the states on free atoms' orbitals, made orthogonal by Löwdin's method, and our own script averages over energy, so counts and shares are approximate.", "A shell's centre is the mean energy of the middle 80% of its filled states, over all its element's atoms, and its marks are the means around their 10% and 90% points. Its count includes its share of the bonds, so a formally empty shell has one too.", "Energies are from the Fermi level, and states are counted down to −17 eV. A shell may have gaps between its marks, so its centre is a mean and needn't be a level. Weight in a distant band can pull a mark far out, and the centre too.", "Densities of states are of both spins, and are converged to about 5%, except beside narrow peaks and in dips. Those at the Fermi level are averaged over about 0.1 eV, so beside a steep edge they take in its tail.", "The rest of the states lies in shells that aren't named, such as most elements' outer s, or in no orbital, as between the atoms. Most metals' empty p shells aren't projected on, so their neighbours' counts and shares take in part of that weight.", "The d shells of Y and Sc are wide enough to take in part of the neighbours' states, so their weight in the filled states and at the Fermi level can be too high."], "values": {"filled_shells": {"Y 4d": {"electrons_per_atom": 2.0, "centre_eV": null, "lower_mark_eV": null, "upper_mark_eV": -1.3}, "Sc 3d": {"electrons_per_atom": 1.7, "centre_eV": null, "lower_mark_eV": null, "upper_mark_eV": -1.2}, "P 3p": {"electrons_per_atom": 4.0, "centre_eV": -2.24, "lower_mark_eV": -3.6, "upper_mark_eV": -1.1}}, "states_at_the_fermi_level_per_eV_per_atom": 0.079, "mean_states_per_eV_per_atom_in_ranges_from_the_fermi_level": {"−1.5 to 0 eV": 0.37, "−0.3 to 0 eV": 0.073, "0 to 0.3 eV": 0.079, "0 to 1.5 eV": 0.17}, "shares_at_the_fermi_level_percent": {"P 3p": 47, "Y 4d": 42, "Sc 3d": 8, "the rest": 3}, "states_at_the_fermi_level_per_eV_per_atom_of_its_element": {"Y 4d": 0.079, "Sc 3d": 0.078, "P 3p": 0.073}}, "structure": {"cell": {"a": 6.891, "b": 11.938, "c": 6.892, "beta": 109.49}, "sites": [["Y", "2a", 0, 0, 0], ["Y", "4g", 0, 0.3322, 0], ["Y", "4h", 0, 0.1663, 0.5], ["Sc", "2d", 0, 0.5, 0.5], ["P", "4i", 0.2565, 0, 0.7455], ["P", "8j", 0.2444, 0.3372, 0.7449]], "relaxed_in": "r²SCAN", "starting_structure": "a calculated one from the Alexandria database"}, "ground_state": {"method": "r²SCAN", "program": "our DFT code", "energy_above_hull_meV_per_atom": 17, "magnetic_order": "none"}, "notes_on_the_results": {"notes": ["Part of Y 4d lies far down, among the s bands, which pull its lower mark down to −9.1 eV, and can pull its centre too, which comes out at −2.94 eV, so neither is given as a value.", "Part of Sc 3d lies far down, among the s bands, which pull its lower mark down to −6.6 eV, and can pull its centre too, which comes out at −2.20 eV, so neither is given as a value.", "Within 1.5 eV of the Fermi level the density of states, per eV and atom and averaged over about 0.1 eV, is highest (0.96) at the lower end of that range. Within 1.5 eV of the Fermi level it is lowest (0.073) at −0.15 eV."]}, "run_times": {"this_property": ["Our DFT code, r²SCAN single point with density of states (12 atoms, 6×6×6 k-mesh, 1,440-point k-mesh for the density of states): 38 s on 16 vCPUs (AMD EPYC)."]}}